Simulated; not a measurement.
{"formula": "Cu3Te2S", "space_group": "Cmcm", "property": "relaxed structure and formation energy", "method": {"name": "r²SCAN", "program": "dft", "known_error": "On compounds other than oxides and halides in our tests, it missed measured formation enthalpies by 0.06 eV per atom and volumes by 1.6% on average. Its competing phases and elements may have used any of our builds. Put on one zero, their energies agreed within 0.13 meV per atom in nine of ten, but about one magnetic run in fifty ended in another state."}, "notes": ["A learned potential took the relaxation's first steps, and DFT finished it. No distortion of lower symmetry was looked for, except any that an order of spins or orbitals brings, so the crystal may be unstable against one.", "The values with spin–orbit coupling rest on a further run, with no atom moved. All the others leave it out.", "The hull is built from a list of measured and predicted phases of these elements, in the same method. Most of those were relaxed by a learned potential and then loosely by DFT, which in a few left the potential's cell as it was.", "In our tests the cohesive energies of 22 transition metals missed by 0.4 eV per atom on average, and a compound carries its elements' errors in proportion.", "The states at the Fermi level are averaged over about 0.1 eV.", "A label such as Cu1 counts that element's sites, in the structure's order.", "The formation energy is relative to fcc Cu, trigonal Te and orthorhombic S₈.", "Our list of phases has no other structure of this formula, so none was compared."], "structure": {"cell": {"a": 3.981, "b": 7.196, "c": 17.977}, "sites": [["Cu", "4c", 0, 0.0813, 0.25], ["Cu", "8f", 0, 0.1473, 0.63], ["Te", "8f", 0, 0.4784, 0.5765], ["S", "4c", 0, 0.7553, 0.25]], "relaxed_in": "r²SCAN", "before_relaxation": {"source": "a calculated one, made by putting other elements into a structure from the Materials Project or the Crystallography Open Database and relaxing it with the learned potential PET-OMat", "space_group": "Cmcm", "cell": {"a": 3.998, "b": 7.252, "c": 18.017}, "sites": [["Cu", "4c", 0, 0.0771, 0.25], ["Cu", "8f", 0, 0.1458, 0.6305], ["Te", "8f", 0, 0.4757, 0.5771], ["S", "4c", 0, 0.7503, 0.25]]}}, "values": {"formation_energy_eV_per_atom": -0.145, "energy_above_hull_meV_per_atom": 12, "cohesive_energy_eV_per_atom": 3.34, "band_gap_eV": 0.0, "states_at_fermi_level_per_eV_per_atom": 0.32, "unenhanced_sommerfeld_coefficient_mJ_per_K2_per_mol_of_atoms": 0.75, "density_g_per_cm3": 6.16, "volume_Å3_per_atom": 21.46, "magnetic_order": "none", "formation_energy_with_spin_orbit_eV_per_atom": -0.142, "band_gap_with_spin_orbit_eV": 0.0, "states_at_fermi_level_with_spin_orbit_per_eV_per_atom": 0.32, "dimensions_of_bonding": 3, "is_polar": false, "nearest_neighbours_Å": {"Cu–S": 2.27, "Cu–Te": 2.52}, "neighbours": {"Cu1": "3 S at 2.35 Å and 2 Cu at 2.71 Å [CuS₃ trigonal plane]", "Cu2": "1 S at 2.27 Å, 3 Te (2 at 2.52 and 1 at 2.57 Å) and 1 Cu at 2.71 Å [CuSTe₃, with angles of 94, 104, 108 and 121°]", "Te": "3 Cu (2 at 2.52 and 1 at 2.57 Å) and 1 Te at 2.77 Å", "S": "5 Cu (2 at 2.27 and 3 at 2.35 Å)"}, "lowest_mixture_of_other_formulas": [{"formula": "Cu2TeS", "space_group": "P-4m2", "share_of_atoms": 0.667, "formation_energy_eV_per_atom": -0.191, "structure_is_from": "Alexandria"}, {"formula": "CuTe", "space_group": "C2/m", "share_of_atoms": 0.333, "formation_energy_eV_per_atom": -0.091, "structure_is_from": "our own calculations"}], "energy_above_that_mixture_meV_per_atom": 12}, "notes_on_the_results": {"notes": ["Through its 3 S, Cu1 shares corners with 12 Cu (Cu–S–Cu 72 to 122°). Through its 3 Te and 1 S, Cu2 shares corners with 10 Cu (Cu–S/Te–Cu 72 to 144°).", "The CuTe in the mixture lies 12 meV per atom below a measured form, which is in space group Pmmn (COD 1526237).", "The relaxed crystal is itself among the listed phases, one from OQMD.", "No lower state came from starting with parallel spins."]}, "run_times": {"relaxation_and_ground_state": ["The learned potential PET-MAD, first guess at the structure, which DFT may not use (12 atoms): 11 s on 4 vCPUs (AMD EPYC).", "r²SCAN single point, 3 runs (12 atoms): from 20 s (40 k-points, spin-polarised) to 37 s (120 k-points, light settings) on 4 vCPUs, summing to 91 s.", "r²SCAN single point, 2 runs (12 atoms): 3 s (120 k-points, spin-polarised, light settings) and 3 s (441 k-points) on one H100 GPU.", "r²SCAN relaxation (12 atoms, 192 k-points, 5 steps): 68 s on 4 vCPUs (AMD EPYC 7R43).", "r²SCAN single point with band energies (12 atoms, 200 k-points, bands at 196 k-points): 22 s on 16 vCPUs (AMD EPYC).", "r²SCAN single point with density of states (12 atoms, 128 k-points, 1,024-point k-mesh for the density of states): 14 s on 16 vCPUs (AMD EPYC).", "r²SCAN+SOC single point with density of states (12 atoms, 128 k-points, 1,024-point k-mesh for the density of states): 53 s on 16 vCPUs (AMD EPYC).", "Together these used 35 vCPU-minutes and 6 s of an H100."]}}